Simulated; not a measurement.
{"formula": "WMoSe2S2", "space_group": "P-6m2", "property": "doping limits", "method": {"name": "r²SCAN+rVV10 supercells of the charged native defects, at one k-point, corrected for their size, and set against HSE06's band edges", "program": "VASP 6.6.1, with our DFT code for the band edges and the permittivity, and pydefect 0.10.1 for the correction", "known_error": "Where two crystals' limits differed by 0.75 eV or more, the one with the lower value had reached the higher measured carrier density in 26 of 26 p-type pairs, mostly against three oxides, and 36 of 47 n-type ones, and in wide gaps the limits can be too hopeful by 0.7 eV or more."}, "notes": ["The limits are from vacancies of W, Mo, Se and S; interstitial W, Mo, Se and S; the antisites S on W, S on Mo, Se on W, Se on Mo, W on S, W on Se, Mo on S and Mo on Se. Net charges are in brackets, with any spin. With its electrons paired, each is taken at its usual charges, or, if it has none, at growing charges of both signs, up to one that is too great for it, and beyond 4 only as far as its ions' full charges lead. Unpaired electrons are tried where one of those states has a level for them. A listed state needn't be the defect's stable one anywhere in the gap, and at a high charge may include carriers that the host traps beside it. The supercell has 54 atoms, and its images lie 9.7 Å apart. There, at one mean-value k-point, away from Γ, VASP relaxed 151 defect structures with PBEsol, and then, with r²SCAN+rVV10, each defect's best at each charge that it held. A relaxation stops, often at its first step in the second functional, once it is predicted to gain under 4 meV more in the first or 8 meV in the second, and that gain is counted. One that runs out of steps may have up to 50 meV left. The size correction (after Kumagai and Oba) uses a static permittivity of 6.1 to 14.9 by axis.", "A limit is the Fermi level at which the first of these native defects costs nothing, and says nothing of whether a dopant dissolves or is shallow."], "caution": "Some of these results are doubtful; see the notes after them.", "values": {"host_band_gap_eV": 1.25, "p_type_limit_above_valence_band_eV": -1.5, "n_type_limit_below_conduction_band_eV": -1.34, "growth_for_these_limits": "the best for each doping", "are_only_lower_bounds": true}, "structure": {"cell": {"a": 3.232, "c": 12.814}, "sites": [["W", "1a", 0, 0, 0], ["Mo", "1d", "1/3", "2/3", 0.5], ["Se", "2g", 0, 0, 0.3687], ["S", "2h", "1/3", "2/3", 0.1204]], "relaxed_in": "r²SCAN+rVV10", "starting_structure": "a calculated one from the Alexandria database"}, "ground_state": {"method": "r²SCAN+rVV10", "program": "our DFT code", "energy_above_hull_meV_per_atom": 13, "magnetic_order": "none"}, "notes_on_the_results": {"notes": ["Aligned by the mean electrostatic potential, HSE06's valence-band top lies 0.23 eV below r²SCAN+rVV10's, and its conduction-band bottom 0.10 eV above r²SCAN+rVV10's, whose gap is 0.93 eV with the supercell's settings. These values leave out spin–orbit coupling, which narrows the ground state's gap by 0.04 eV. The chemical potentials are bounded by the crystal's competing phases, calculated in our DFT code with r²SCAN+rVV10 at 0 K. Any lower form of its own formula is ignored. These energies put the crystal 13 meV per atom above its competing phases of other formulas, which is within the functional's error, so it is taken as level with them, which narrows the chemical potentials' range or fixes them.", "p-type limit: −1.50 eV, counted from the valence-band top into the gap, and so inside the band. Only with the Fermi level there would interstitial Mo (4+) cost nothing. This is with chemical potentials, counted from the elements at 0 K, of −2.04 eV for W, −2.26 eV for Mo, 0.00 eV for Se and −0.36 eV for S, in equilibrium with elemental Se, solid WS₂ from the Materials Project, solid MoSe₂ from the Materials Project and solid MoS₂ from the Materials Project.", "In that growth, with the Fermi level at the valence-band top, the formation energies, in the order in which the donors would pin it, are 5.98 eV for interstitial Mo (4+), 4.60 eV for interstitial Mo (3+, spin 3/2), 6.74 eV for interstitial W (4+), 5.65 eV for interstitial W (3+, spin 3/2), 5.01 eV for Se on Mo (2+), 5.60 eV for S on Mo (2+), 5.77 eV for interstitial Mo (2+), 6.40 eV for Mo on Se (2+), 6.76 eV for interstitial W (2+), 6.96 eV for W on Se (2+), 3.72 eV for S on Mo (+, spin 1/2), 8.10 eV for W on S (2+), 8.17 eV for Mo on S (2+), 6.22 eV for interstitial Mo (+, spin 3/2), 6.34 eV for Mo on Se (+, spin 1/2), 6.69 eV for Mo on S (+, spin 1/2), 7.23 eV for W on Se (+, spin 1/2), 7.28 eV for interstitial W (+, spin 1/2) and 7.55 eV for W on S (+, spin 1/2). Where a defect costs more at a greater charge, by these energies it never takes that charge with the Fermi level in the gap. Interstitial Mo (4+) has 3 S at 2.37 to 2.52 Å and 3 Se at 2.47 to 2.59 Å.", "n-type limit: −1.34 eV, counted from the conduction-band bottom into the gap, and so inside the band. Only with the Fermi level there would the Se vacancy (2−) and the W vacancy (4−) cost nothing. This is with chemical potentials, counted from the elements at 0 K, of −0.57 eV for W, −0.98 eV for Mo, −0.64 eV for Se and −1.09 eV for S, in equilibrium with solid WS₂ from the Materials Project, solid MoSe₂ from the Materials Project and solid W₂MoSe₆ from our own calculations. The limit depends on how stable solid W₂MoSe₆ really is, for which only a predicted structure was used.", "In that growth, with the Fermi level at the conduction-band bottom, the formation energies, in the order in which the acceptors would pin it, are 2.67 eV for the Se vacancy (2−), 5.35 eV for the W vacancy (4−), 2.90 eV for the S vacancy (2−), 4.68 eV for the W vacancy (3−, spin 1/2), 7.30 eV for Mo on S (4−), 7.52 eV for W on S (4−), 2.04 eV for the Se vacancy (−, spin 1/2), 4.38 eV for the Mo vacancy (2−, spin 1), 4.47 eV for the W vacancy (2−, spin 1), 4.50 eV for interstitial S (2−), 2.31 eV for the S vacancy (−, spin 1/2), 4.64 eV for interstitial Se (2−), 5.64 eV for Se on W (2−), 5.71 eV for S on Mo (2−), 5.76 eV for Se on Mo (2−), 6.10 eV for S on W (2−), 6.54 eV for Mo on S (2−), 6.71 eV for Mo on Se (2−), 6.83 eV for W on Se (2−), 7.12 eV for W on S (2−), 4.31 eV for the Mo vacancy (−, spin 3/2), 4.67 eV for interstitial S (−, spin 1/2), 4.73 eV for Mo on S (−, spin 3/2), 4.78 eV for interstitial Se (−, spin 1/2), 5.13 eV for the W vacancy (−, spin 1/2), 5.26 eV for Se on Mo (−, spin 1/2), 5.31 eV for S on Mo (−, spin 1/2), 5.42 eV for Se on W (−, spin 1/2), 5.81 eV for S on W (−, spin 1/2), 5.87 eV for W on S (−, spin 3/2) and 6.37 eV for W on Se (−, spin 1/2). Where a defect costs more at a greater charge, by these energies it never takes that charge with the Fermi level in the gap. Around the Se vacancy (2−), its 3 nearest Mo (at first 2.51 Å away) move about 0.05 Å inwards.", "The S vacancy (2+), the S vacancy (+), the Se vacancy (2+), the Se vacancy (+), interstitial W (5+), interstitial Mo (5+), S on W (2+), S on W (+), S on Mo (4+), S on Mo (3+), Se on W (2+), Se on W (+), Se on Mo (4+), Se on Mo (+), Se on Mo (3+), W on S (4+), W on S (3+), W on Se (4+), W on Se (3+), Mo on S (4+), Mo on S (3+), Mo on Se (4+) and Mo on Se (3+) are left out, since each doesn't hold that charge here, and takes electrons from the valence band or from distant atoms. The Mo vacancy (4−), the Mo vacancy (3−), S on W (4−), S on W (3−), S on Mo (4−), S on Mo (3−), Se on W (4−), Se on W (3−), Se on Mo (4−), Se on Mo (3−), W on S (3−), W on Se (4−), W on Se (3−), Mo on S (3−), Mo on Se (4−), Mo on Se (−) and Mo on Se (3−) are left out, since each doesn't hold that charge here, and gives electrons to the conduction band or to distant atoms. Whether a defect holds a charge was tested only in PBEsol or r²SCAN, so a state that is left out might be held with the Fermi level between r²SCAN's band edge and HSE06's. Both limits lie beyond r²SCAN's own band edges, so such a state could pin the Fermi level sooner. W on Mo and Mo on W weren't calculated, being neutral at the ions' usual charges. But such an added ion may take another charge, so a limit may be too hopeful. A hole or an electron in a wide orbital that is made of a band's own states is taken to move with that band's edge from r²SCAN to HSE06. The formation energies above include that change, which is 0.90 eV for S on Mo (2+), 0.23 eV for S on Mo (+, spin 1/2), 0.90 eV for Se on Mo (2+), 0.45 eV for W on S (2+), 0.90 eV for Mo on S (2+), 0.21 eV for the S vacancy (2−), 0.21 eV for the Se vacancy (2−), 0.41 eV for the W vacancy (4−), 0.10 eV for the W vacancy (3−, spin 1/2), 0.23 eV for the W vacancy (−, spin 1/2), 0.10 eV for the Mo vacancy (2−, spin 1), 0.21 eV for S on W (2−), 0.21 eV for S on Mo (2−), 0.21 eV for Se on W (2−), 0.41 eV for Se on Mo (2−), 0.41 eV for W on S (2−), 0.41 eV for W on S (4−), 0.10 eV for W on S (−, spin 3/2), 0.41 eV for W on Se (2−), 0.31 eV for W on Se (−, spin 1/2), 0.41 eV for Mo on S (2−), 0.62 eV for Mo on S (4−) and 0.41 eV for Mo on Se (2−). Far inside a band, a charge state that wasn't calculated can form first. So may one that the defect doesn't hold at the band's edge. Such a limit can therefore be too hopeful, by up to about 1 eV.", "The remaining notes are on the crystal's structure and ground state.", "At its size, the gap in r²SCAN+rVV10 is typically 20 to 40% too narrow, by our tests, and can be under half the real one."]}, "run_times": {"this_property": ["Our DFT code, r²SCAN single point, 2 runs (6 atoms): 3 s (98 k-points) and 6 s (432 k-points) on 4 vCPUs (AMD EPYC).", "Our DFT code, r²SCAN single point with band energies, 3 runs (6 atoms): from 6 s (300 k-points, bands at 12 k-points) to 20 s (300 k-points, bands at 124 k-points) on 4 vCPUs, summing to 35 s.", "Our DFT code, HSE06 single point with band energies (6 atoms, 243 k-points, bands at 2 k-points): 54 s on 16 vCPUs (Intel Xeon).", "Our DFT code, HSE06 single point (6 atoms, 243 k-points): 59 s on 16 vCPUs (AMD EPYC).", "Our DFT code, r²SCAN DFPT Γ-point phonons, permittivity and Born charges with their ground state (6 atoms, 300 k-points, further k-points of its own for the field's response): 19 s on 16 vCPUs (AMD EPYC).", "pydefect, finite-size charge corrections, 215 runs: 2 to 4 s each on 4 vCPUs, summing to 9.1 min.", "Its runs, timed or not, include those on the perfect crystal, and any on an element, but not those behind its hull of competing phases."]}}